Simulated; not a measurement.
{"formula": "K3NdAs2S8", "space_group": "C2/c", "property": "orbital make-up of the electronic states", "method": {"name": "r²SCAN+rVV10, with Löwdin's projections of the states", "program": "our DFT code", "known_error": "In our tests on 61 crystals, our DFT code and VASP agreed within 0.05 eV on a centre and 1 point on a share nine times in ten, but another choice of orbitals often changes a share by 10 to 60% of itself, and typically moves a centre by 0.1 eV, or by 0.3 for an early metal's d and 0.7 for a metal's p."}, "notes": ["Our DFT code projects the states on free atoms' orbitals, made orthogonal by Löwdin's method, and our own script averages over energy, so counts and shares are approximate.", "A shell's centre is the mean energy of the middle 80% of its filled states, over all its element's atoms, and its marks are the means around their 10% and 90% points. Its count includes its share of the bonds, so a formally empty shell has one too.", "Energies are from the valence-band top, and states are counted down to −17 eV. A shell may have gaps between its marks, so its centre is a mean and needn't be a level. Weight in a distant band can pull a mark far out, and the centre too.", "The shares of the highest filled and the lowest empty state are means over any states that are degenerate with them. Those within 0.3 eV can differ, since a flatter band nearby can outweigh that state.", "The rest of the states lies in shells that aren't named, such as most elements' outer s, or in no orbital, as between the atoms. Most metals' empty p shells aren't projected on, so their neighbours' counts and shares take in part of that weight.", "The d shell of Nd is wide enough to take in part of the neighbours' states, so its weight in the filled states can be too high.", "The remaining notes are on the crystal's structure and ground state.", "Nd is calculated as trivalent, with its 4f electrons held in the core, so their moment and levels are left out. Its PAW file is pslibrary's, regenerated with an added f projector that was set by agreement with VASP.", "The gap in r²SCAN+rVV10 is typically 20 to 30% too narrow, by our tests."], "values": {"filled_shells": {"K 3p": {"electrons_per_atom": 6.0, "centre_eV": -12.82, "lower_mark_eV": -13.3, "upper_mark_eV": -12.3}, "Nd 5d": {"electrons_per_atom": 1.8, "centre_eV": null, "lower_mark_eV": null, "upper_mark_eV": -0.8}, "As 4s": {"electrons_per_atom": 1.4, "centre_eV": -12.85, "lower_mark_eV": -15.3, "upper_mark_eV": -8.0}, "As 4p": {"electrons_per_atom": 2.7, "centre_eV": null, "lower_mark_eV": null, "upper_mark_eV": -4.0}, "S 3p": {"electrons_per_atom": 4.7, "centre_eV": -1.85, "lower_mark_eV": -4.9, "upper_mark_eV": -0.5}}, "shares_within_0.3_eV_of_the_valence_band_top_percent": {"S 3p": 96, "Nd 5d": 2, "the rest": 2}, "shares_within_0.3_eV_of_the_conduction_band_bottom_percent": {"S 3p": 52, "As 4s": 24, "Nd 5d": 9, "As 4p": 1, "the rest": 15}, "shares_of_the_highest_filled_state_percent": {"S 3p": 98, "the rest": 2}, "shares_of_the_lowest_empty_state_percent": {"S 3p": 49, "As 4s": 22, "Nd 5d": 7, "the rest": 22}}, "structure": {"cell": {"a": 10.399, "b": 18.656, "c": 8.76, "beta": 116.27}, "sites": [["K", "4a", 0, 0, 0], ["K", "4e", 0, 0.2364, 0.25], ["K", "4e", 0, 0.4965, 0.25], ["Nd", "4e", 0, 0.7433, 0.25], ["As", "8f", 0.2189, 0.379, 0.1067], ["S", "8f", 0.0109, 0.3587, 0.5123], ["S", "8f", 0.1854, 0.1749, 0.6475], ["S", "8f", 0.2006, 0.1701, 0.0607], ["S", "8f", 0.2451, 0.0084, 0.8708]], "relaxed_in": "r²SCAN+rVV10", "starting_structure": "a measured one from the Crystallography Open Database"}, "ground_state": {"method": "r²SCAN+rVV10", "program": "our DFT code", "energy_above_hull_meV_per_atom": 0, "magnetic_order_without_4f_moments": "none"}, "notes_on_the_results": {"notes": ["Part of Nd 5d lies far down, among the s bands, which pull its lower mark down to −11.2 eV, and can pull its centre too, which comes out at −3.00 eV, so neither is given as a value.", "Part of As 4p lies far down, among the s bands, which pull its lower mark down to −12.3 eV, and can pull its centre too, which comes out at −6.73 eV, so neither is given as a value.", "The highest energy at which K 3p holds most of the states is −12.48 eV, and the next band begins 0.10 eV above that."]}, "run_times": {"this_property": ["Our DFT code, r²SCAN+rVV10 single point with density of states (28 atoms, 4×4×4 k-mesh, 8×8×8 k-mesh for the density of states): 2.7 min on 16 vCPUs (AMD EPYC)."]}}